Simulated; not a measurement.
{"formula": "PdGa", "space_group": "P2_13", "property": "relaxed structure and ground state", "method": {"name": "r²SCAN-L", "program": "VASP 6.6.1", "in_general": "The crystal is relaxed with density functional theory in VASP, a plane-wave PAW code, using r²SCAN-L, a meta-GGA functional that takes the density's Laplacian in place of the orbitals' kinetic energy, with spin. DFT starts from a learned potential's guess (PET-MAD or PET-OMat) where that lies near the starting structure, and from the starting structure too where the guess goes far. A few collinear magnetic orders are tried wherever a moment survives, and the relaxation keeps the starting symmetry unless such an order lowers it. All this is at 0 K, for perfectly ordered crystals, without zero-point energy, spin–orbit coupling, a Hubbard U or long-range dispersion forces. VASP gives the energies, forces and stresses, and our own optimiser moves the atoms and the cell, with the stress corrected for the finite cutoff. With moments it converges badly in VASP at these settings. In our tests on 16 small magnets a tenth of its runs failed, and only four crystals had a result after four or more hours on 16 CPUs. Four elements that it doesn't take here converged in it to energies that seem too low by over 0.1 eV per atom, and a compound could do the same.", "caveats": ["In our tests this functional took one or more elements, which it isn't run on, to energies that seem too low by over 0.1 eV per atom. A compound could do the same."]}, "structure": {"cell": {"a": 4.949}, "sites": [["Pd", "4a", 0.3589, 0.3589, 0.3589], ["Ga", "4a", 0.6578, 0.6578, 0.6578]], "relaxed_in": "r²SCAN-L", "starting_structure": "a measured one from the Crystallography Open Database", "before_relaxation": {"space_group": "P2_13", "cell": {"a": 4.897}, "sites": [["Pd", "4a", 0.3576, 0.3576, 0.3576], ["Ga", "4a", 0.657, 0.657, 0.657]]}}, "values": {"volume_Å3_per_atom": 15.16, "density_g_per_cm3": 9.65, "formation_energy_eV_per_atom": -0.594, "band_gap_eV": 0.0, "magnetic_order": "none"}, "measured": ["Measured at 295 K: a = 4.897 Å (Armbrüster et al., Zeitschrift für Kristallographie - New Crystal Structures 225, 617, 2010; COD 8103055). The relaxed volume is 3.2% larger. In the measured cell, the relaxed fractional coordinates put every atom within 0.02 Å of its measured place."], "notes_on_the_results": {"notes": ["Relaxed PdGa: space group P2_13, 8 atoms in the primitive cell, 15.16 Å³ per atom, 9.65 g/cm³", "Neighbours: Pd has 7 Ga (1 at 2.56, 3 at 2.59 and 3 at 2.75 Å) and 6 Pd at 3.04 Å. Ga has 7 Pd (1 at 2.56, 3 at 2.59 and 3 at 2.75 Å) and 6 Ga at 3.07 Å.", "Formation energy: −0.594 eV per atom, from fcc Pd (space group Fm-3m, ferromagnetic in r²SCAN-L, unlike the real metal) and α-Ga (space group Cmce).", "Magnetism: no moments. No lower state came from starting with parallel spins.", "Band gap (r²SCAN-L): none, so it is a metal. The density of states at the Fermi level, averaged over about 0.1 eV, is 0.32 per eV per atom."]}, "run_times": {"this_calculation": ["VASP, r²SCAN-L single point, 4 runs (8 atoms): from 2.0 min (250 k-points, light settings) to 5.2 min (432 k-points) on 4 vCPUs (AMD EPYC), summing to 12 min.", "The learned potential PET-OMat, finite-difference Hessian to precondition DFT's relaxation (8 atoms): 11 s on 4 vCPUs (AMD EPYC).", "VASP, r²SCAN-L relaxation (8 atoms, 250 k-points, 4 steps): 4.9 min on 16 vCPUs (AMD EPYC).", "VASP, r²SCAN-L single point with band energies (8 atoms, 432 k-points, bands at 60 k-points): 3.5 min on 16 vCPUs (AMD EPYC).", "Together these used 3.1 vCPU-hours."]}}